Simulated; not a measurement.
{"formula": "GaV4S8", "space_group": "F-43m", "property": "the elastic constants, and the bulk, shear and Young's moduli", "method": {"name": "small strains, starting from the crystal as relaxed in BEEF-vdW", "program": "VASP 6.6.1", "run_in": "BEEF-vdW", "as_run": ["VASP strained the relaxed crystal, in BEEF-vdW."], "in_general": "The cell is strained slightly along each independent direction, its atoms are relaxed, and the elastic constants are read from the stresses, in the ground state's own method and magnetic order. The moduli are Hill's means for a dense polycrystal at 0 K. They say how a perfect crystal gives at first, and nothing of when it yields or breaks. Our DFT code, VASP or ABINIT gives the forces and stresses, and our own scripts fit the constants to them. Outside our DFT code they also relax the atoms, and they correct VASP's stress for its cutoff.", "caveats": ["The ground state's runs didn't search the filling of the open d or f shell, so a state of lower energy, perhaps with a gap, may have been missed."]}, "notes": ["VASP strained the relaxed crystal, in BEEF-vdW."], "caution": "Some of these results are doubtful; see the notes after them.", "values": {"bulk_modulus_in_GPa": null, "shear_modulus_in_GPa": null, "Young's_modulus_in_GPa": null}, "structure": {"cell": {"a": 9.772}, "sites": [["Ga", "4a", 0, 0, 0], ["V", "16e", 0.3945, 0.3945, 0.3945], ["S", "16e", 0.1364, 0.1364, 0.1364], ["S", "16e", 0.6286, 0.6286, 0.6286]], "relaxed_in": "BEEF-vdW", "starting_structure": "a measured one from the Crystallography Open Database"}, "notes_on_the_results": {"notes": ["Stiffness: no reliable result. The energy jumps in a strained cell, as it does where the electrons end in another state, so the stresses give no reliable elastic constants.", "A linear fit to the stresses all the same gives, in GPa, C₁₁ = 127, C₁₂ = 60.6, C₄₄ = 43.7 (atoms relaxed under strains of about 2%). Hill's mean of those gives a bulk modulus of 82.6 GPa and a shear modulus of 39.1 GPa. These numbers may be far off, and don't count as results."]}, "run_times": {"this_calculation": ["The learned potential PET-OMat, finite-difference Hessian to precondition DFT's relaxation, 5 runs (13 atoms): 10 to 14 s each on 4 vCPUs (AMD EPYC), summing to 61 s.", "VASP, BEEF-vdW relaxation in a fixed cell for the elastic constants, 5 runs (13 atoms, 9×9×9 k-mesh, spin-polarised): from 5.9 min (2 steps) to 2.4 h (6 steps) on 16 vCPUs, summing to 4.7 h.", "Together these used 76 vCPU-hours."]}}